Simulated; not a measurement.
{"formula": "Sr2B5O9(OH)", "space_group": "P2_1/c", "property": "electric field gradients and quadrupole couplings", "method": {"name": "r²SCAN", "program": "dft", "known_error": "In our tests on 74 crystals, 83 quadrupole couplings of various elements lay typically 10% from the measured ones, and within 25% four times in five, though small ones can be far off."}, "notes": ["The gradients are for atoms at rest. Vzz is the tensor's principal value of largest size. A coupling is the size of eQVzz/h, for the isotope's tabulated quadrupole moment Q (Stone, IAEA, INDC(NDS)-0833, 2021). A site's number counts its element's sites in the structure's order.", "Our tests had no ²H. Where water or a CH₃, NH₃ or NH₄ group turns, a measured coupling is an average, and can be far smaller.", "The remaining notes are on the crystal's structure and ground state.", "The gap in r²SCAN is typically 20 to 30% too narrow, by our tests."], "caution": "Some of these results are doubtful; see the notes after them.", "structure": {"cell": {"a": 6.493, "b": 8.415, "c": 14.206, "beta": 94.39}, "sites": [["Sr", "4e", 0.0211, 0.1581, 0.1087], ["Sr", "4e", 0.4517, 0.5018, 0.2262], ["H", "4e", 0.0863, 0.5135, 0.0634], ["B", "4e", 0.0342, 0.659, 0.6849], ["B", "4e", 0.0732, 0.0548, 0.3202], ["B", "4e", 0.3061, 0.2242, 0.8931], ["B", "4e", 0.3138, 0.6844, 0.5658], ["B", "4e", 0.4595, 0.2042, 0.0623], ["O", "4e", 0.0601, 0.6822, 0.2211], ["O", "4e", 0.0629, 0.045, 0.6198], ["O", "4e", 0.1192, 0.6474, 0.5854], ["O", "4e", 0.1459, 0.5445, 0.7447], ["O", "4e", 0.1823, 0.113, 0.8344], ["O", "4e", 0.2538, 0.1119, 0.3758], ["O", "4e", 0.298, 0.1852, 0.9947], ["O", "4e", 0.3409, 0.7083, 0.4706], ["O", "4e", 0.4303, 0.2132, 0.1537], ["O", "4e", 0.473, 0.7005, 0.6326]], "relaxed_in": "r²SCAN", "starting_structure": "a measured one from the Crystallography Open Database"}, "values": {"sites": {"Sr1": {"Vzz_1e21_V_per_m2": -3.26, "asymmetry": 0.46, "isotope": "87Sr", "quadrupole_coupling_size_MHz": 24.1, "highest_NQR_line_MHz": 3.94}, "Sr2": {"Vzz_1e21_V_per_m2": -5.2, "asymmetry": 0.89, "isotope": "87Sr", "quadrupole_coupling_size_MHz": 38.4, "highest_NQR_line_MHz": 5.97}, "H": {"Vzz_1e21_V_per_m2": 4.46, "asymmetry": 0.05, "isotope": "2H", "quadrupole_coupling_size_MHz": 0.308, "highest_NQR_line_MHz": 0.235}, "B1": {"Vzz_1e21_V_per_m2": 0.85, "asymmetry": 0.36, "Vzz_axis": "towards a neighbouring O", "isotope": "11B", "quadrupole_coupling_size_MHz": 0.835, "highest_NQR_line_MHz": 0.426}, "B2": {"Vzz_1e21_V_per_m2": 0.44, "asymmetry": 0.44, "Vzz_axis": "towards a neighbouring O", "isotope": "11B", "quadrupole_coupling_size_MHz": 0.429, "highest_NQR_line_MHz": 0.222}, "B3": {"Vzz_1e21_V_per_m2": 0.74, "asymmetry": 0.36, "Vzz_axis": "at 84° to its shortest bond (to O)", "isotope": "11B", "quadrupole_coupling_size_MHz": 0.723, "highest_NQR_line_MHz": 0.369}, "B4": {"Vzz_1e21_V_per_m2": 2.61, "asymmetry": 0.26, "Vzz_axis": "at 89° to its shortest bond (to O)", "isotope": "11B", "quadrupole_coupling_size_MHz": 2.56, "highest_NQR_line_MHz": 1.29}, "B5": {"Vzz_1e21_V_per_m2": 2.54, "asymmetry": 0.62, "Vzz_axis": "at 90° to its shortest bond (to O)", "isotope": "11B", "quadrupole_coupling_size_MHz": 2.49, "highest_NQR_line_MHz": 1.32}, "O1": {"Vzz_1e21_V_per_m2": 8.09, "asymmetry": 0.75, "isotope": "17O", "quadrupole_coupling_size_MHz": 5.01, "highest_NQR_line_MHz": 1.38}, "O2": {"Vzz_1e21_V_per_m2": 13.9, "asymmetry": 0.62, "isotope": "17O", "quadrupole_coupling_size_MHz": 8.62, "highest_NQR_line_MHz": 2.43}, "O3": {"Vzz_1e21_V_per_m2": 7.32, "asymmetry": 0.5, "isotope": "17O", "quadrupole_coupling_size_MHz": 4.53, "highest_NQR_line_MHz": 1.3}, "O4": {"Vzz_1e21_V_per_m2": 9.52, "asymmetry": 0.48, "isotope": "17O", "quadrupole_coupling_size_MHz": 5.9, "highest_NQR_line_MHz": 1.7}, "O5": {"Vzz_1e21_V_per_m2": 8.13, "asymmetry": 0.93, "isotope": "17O", "quadrupole_coupling_size_MHz": 5.04, "highest_NQR_line_MHz": 1.35}, "O6": {"Vzz_1e21_V_per_m2": 9.36, "asymmetry": 0.6, "isotope": "17O", "quadrupole_coupling_size_MHz": 5.79, "highest_NQR_line_MHz": 1.64}, "O7": {"Vzz_1e21_V_per_m2": 8.28, "asymmetry": 0.4, "isotope": "17O", "quadrupole_coupling_size_MHz": 5.13, "highest_NQR_line_MHz": 1.49}, "O8": {"Vzz_1e21_V_per_m2": 7.41, "asymmetry": 0.33, "isotope": "17O", "quadrupole_coupling_size_MHz": 4.59, "highest_NQR_line_MHz": 1.35}, "O9": {"Vzz_1e21_V_per_m2": -6.28, "asymmetry": 0.31, "isotope": "17O", "quadrupole_coupling_size_MHz": 3.89, "highest_NQR_line_MHz": 1.14}, "O10": {"Vzz_1e21_V_per_m2": 7.17, "asymmetry": 0.26, "isotope": "17O", "quadrupole_coupling_size_MHz": 4.44, "highest_NQR_line_MHz": 1.31}}}, "ground_state": {"method": "r²SCAN", "program": "dft", "energy_above_hull_meV_per_atom": 0, "magnetic_order": "none"}, "notes_on_the_results": {"notes": ["By Löwdin's projections, B1's p orbital along the axis of Vzz holds 0.57 electrons, and the two across it 0.60 each on average; B4's p orbital along the axis of Vzz holds 0.52 electrons, and the two across it 0.62 each on average; B5's p orbital along the axis of Vzz holds 0.54 electrons, and the two across it 0.63 each on average. These counts move charge from anions to cations, so they compare only between sites with like neighbours, and to about 0.03 electron. In our tests an imbalance of under 0.2 electron followed the gradient poorly.", "Where the asymmetry is near 1, Vzz's sign and axis say little."]}, "run_times": {"this_property": ["r²SCAN single point with electric field gradients (72 atoms, 48 k-points): 31 s on 16 vCPUs (AMD EPYC).", "r²SCAN single point (72 atoms, 48 k-points): 51 s on 16 vCPUs (AMD EPYC).", "Together these used 22 vCPU-minutes."]}}